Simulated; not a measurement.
{"formula": "InGaO3", "space_group": "R-3", "property": "point defect", "of": {"defect": "O vacancy"}, "method": {"name": "HSE06 supercell at one k-point, with the atoms held where r²SCAN left them after a search in PBEsol, and corrected for its size", "program": "VASP 6.6.1, with our DFT code for the band gap and the permittivities, and pydefect 0.10.1 for the correction", "known_error": "Seven anion vacancies' levels were 0.5 eV from measured ones on average."}, "notes": ["Charges from +2 to 0 were calculated, in a supercell of 80 atoms whose images lie 10.5 Å apart. There, at one mean-value k-point, away from Γ, VASP relaxed six defect structures with PBEsol, and then, with r²SCAN, the best at each charge that the defect held. A relaxation stops, often at its first step in the second functional, once it is predicted to gain under 4 meV more in the first or 8 meV in the second, and that gain is counted. One that runs out of steps may have up to 50 meV left. The size correction (after Kumagai and Oba) uses a static permittivity of 12.1 to 16.2 by axis.", "The remaining notes are on the crystal's structure and ground state.", "The gap of an oxide of Zn, Cd, In or tetravalent Sn in r²SCAN is often half the real one."], "caution": "Some of these results are doubtful; see the notes after them.", "values": {"host_band_gap_eV": 3.42, "stable_charges": [2, 1, 0], "further_charges_may_be_stable": true, "transition_levels": [{"charges": "+2/+1", "above_valence_band_eV": 2.8, "below_conduction_band_eV": 0.62}, {"charges": "+1/0", "above_valence_band_eV": 2.82, "below_conduction_band_eV": 0.6}]}, "structure": {"cell": {"a": 5.226, "c": 14.113}, "sites": [["In", "6c", 0, 0, 0.1382], ["Ga", "6c", 0, 0, 0.3504], ["O", "18f", 0.0223, 0.3797, 0.9216]], "relaxed_in": "r²SCAN", "starting_structure": "a calculated one from the Alexandria database"}, "ground_state": {"method": "r²SCAN", "program": "our DFT code", "energy_above_hull_meV_per_atom": 44, "magnetic_order": "none"}, "notes_on_the_results": {"notes": ["VASP then ran HSE06 on four of the defect's structures and on the perfect cell, with the atoms held. Those are the states that were stable in r²SCAN or might become so, and the hybrid hasn't tested any other charge. The valence-band top is the perfect cell's highest level, moved by r²SCAN's step from its k-point to the true top, and the gap of 3.4 eV is HSE06's by our DFT code.", "As the Fermi level rises through the gap, the defect's charge goes from +2 to +1, then 0. (+2/+1) lies 2.80 eV above the valence-band top and 0.62 eV below the conduction-band bottom. (+1/0) lies 2.82 eV above the valence-band top and 0.60 eV below the conduction-band bottom. No negative state was found to be stable in the gap.", "Counting from the valence-band top, the study from r²SCAN's energies, in the same gap, has (+2/+1) at 2.45 eV; (+1/0) unsettled at 3.07 eV. That study's energy at a charge of +1 isn't plain r²SCAN's, whose self-interaction tends to spread a carrier. The trapped electron's energy is taken from its orbital, as calculated in the same structure without that carrier. Not all of that study's levels are settled.", "At a charge of +2, its 2 nearest Ga (at first 1.95 to 2.07 Å away) move about 0.25 Å outwards, and its 2 nearest In (at first 2.11 to 2.27 Å away) move about 0.2 Å outwards. At a charge of +1, with one unpaired electron and 32% of the atoms' spin on one In, its 2 nearest Ga (at first 1.95 to 2.07 Å away) move about 0.2 Å outwards, and its 2 nearest In (at first 2.11 to 2.27 Å away) move by under 0.05 Å on average. At a charge of 0, its 2 nearest Ga (at first 1.95 to 2.07 Å away) move about 0.1 Å outwards, and its 2 nearest In (at first 2.11 to 2.27 Å away) move by up to 0.4 Å inwards.", "With self-interaction taken out, the study in r²SCAN traps an electron 0.96 eV from the conduction-band bottom, at a charge of +1. Methods can differ by half an eV or more on such a carrier, even on one structure.", "No run was made at a negative charge, since the search stops where PBEsol shows no level of the defect's own for more electrons, so such a state isn't ruled out.", "The charge +1 is stable by only 0.01 eV, which is within this method's error, so it may not be stable at all. HSE06 often makes so wide a gap too narrow, by a few tenths of an eV or, in the widest, by over 2 eV, so levels may lie further from one edge or both than is given, and one just inside the true gap may be missed.", "The remaining notes are on the crystal's structure and ground state.", "The crystal lies 44 meV per atom above another structure of this formula, a measured one (COD 4031807) in space group P6_3/mmc."]}, "run_times": {"this_property": ["Our DFT code, r²SCAN single point (10 atoms, 98 k-points): 7 s on 4 vCPUs (AMD EPYC).", "Our DFT code, HSE06 single point with band energies (10 atoms, 98 k-points, bands at 3 k-points): 50 s on 16 vCPUs (AMD EPYC).", "Our DFT code, r²SCAN single point with band energies (10 atoms, 196 k-points, bands at 4 k-points): 9 s on 4 vCPUs (AMD EPYC).", "Our DFT code, r²SCAN DFPT Γ-point phonons, permittivity and Born charges with their ground state (10 atoms, 5×5×5 k-mesh, further k-points of its own for the field's response): 31 s on 16 vCPUs (AMD EPYC).", "pydefect, finite-size charge corrections, 14 runs: 2 to 3 s each on 4 vCPUs, summing to 30 s.", "Its runs, timed or not, include those on the perfect crystal, and the semilocal search for the defect's structures."]}}